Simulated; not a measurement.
{"formula": "Zr3Ti4", "space_group": "P6_3/m", "property": "Bader charges", "method": {"name": "r²SCAN, with Bader's analysis of the density", "program": "our DFT code", "known_error": "In our tests on over 100 crystals, our DFT code's and VASP's mean charges of an element differed by 0.01 e in the median, and by about 0.3 e at most, in perchlorates, where our DFT code's match a calculation with all the electrons."}, "notes": ["Sites are numbered by element in the order of the structure's list, and are given only where an element's atoms differ by 0.05 e or more.", "A Bader charge is not an oxidation state: in a salt it's usually smaller, and in an alloy it also counts how the atoms share the space.", "Our own script averages the atoms' charges, and gives any maximum of the density on a bond between two like atoms of a non-metal or metalloid to those atoms.", "Electrons between the atoms, as in an electride, count as an atom's unless the density has a maximum there."], "values": {"mean_charges_e": {"Zr": 0.07, "Ti": -0.04}, "charges_of_unlike_sites_e": {"Ti1": -0.31, "Ti2": 0.05}, "mean_basin_volumes_Å3": {"Zr": 22.1, "Ti": 18.3}, "electrons_outside_the_atoms_per_formula_unit": 0.04}, "structure": {"cell": {"a": 8.175, "c": 4.83}, "sites": [["Zr", "6h", 0.4611, 0.0955, 0.25], ["Ti", "2c", "1/3", "2/3", 0.25], ["Ti", "6h", 0.0474, 0.8239, 0.25]], "relaxed_in": "r²SCAN", "starting_structure": "a calculated one from the Open Quantum Materials Database"}, "ground_state": {"method": "r²SCAN", "program": "our DFT code", "energy_above_hull_meV_per_atom": 50, "magnetic_order": "none"}, "notes_on_the_results": {"notes": ["The density has maxima away from the nuclei, whose 0.04 electrons per formula unit belong to no atom."]}, "run_times": {"this_property": ["Our DFT code, r²SCAN single point with Bader charges (14 atoms, 360 k-points): 34 s on 16 vCPUs (AMD EPYC)."]}}